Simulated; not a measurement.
{"formula": "Sc2CuAg", "space_group": "Fm-3m", "property": "optical response and colour of a metal", "method": {"name": "r²SCAN", "program": "dft", "known_error": "In our tests on 21 metals, its reflectance near 633 nm missed the measured one by 4 percentage points in the median, but by 19 to 28 in copper, TiN and AuAl₂, and in an earlier test by 38 in VN."}, "notes": ["The spectrum is that of independent particles, without local fields or spin–orbit coupling. The free electrons' damping isn't calculated, but taken as 0.1 eV. The transitions between bands are smeared by 0.1 eV, and their lifetimes, which would smooth peaks and dips, are left out.", "A reflectance is a flat surface's at normal incidence, and the colour is that of its mirror reflection in daylight. They and ε are means over polarisations. The film is free-standing and has that mean ε, and the sunlight is AM1.5G. The sphere is far smaller than the wavelength, and a value for a range is a mean over photon energy. The dip is the lowest clear local minimum from 390 to 750 nm, and its place is only rough.", "r²SCAN puts the filled d bands of Cu and Ag too high, so any transitions from them begin too low, in a true metal by some tenths of an eV.", "The lowest plasmon is taken as the first energy at which ε₁ rises through zero with an ε₂ under 2, or under 5 if that zero is sharp. The strongest peak of energy loss can lie far higher."], "caution": "The crystal's structure or ground state is in some doubt; see the notes after the results.", "values": {"unscreened_plasma_energy_of_free_electrons_eV": 5.36, "lowest_plasmon_eV": 4.15, "interband_onset_eV": null, "width_of_clear_window_above_plasmon_eV": 0.0, "reflectance_percent": {"450 nm": 34, "550 nm": 32, "633 nm": 46, "650 nm": 48}, "permittivity_at_633_nm": {"ε1": -2.6, "ε2": 6.4}, "dip_in_reflectance": {"wavelength_nm": 510, "reflectance_percent": 29}, "interband_ε2": {"0.5 eV": 82, "0.75 eV": 20, "1 eV": 7.7, "1.25 eV": 6.9, "1.5 eV": 6.6, "2 eV": 5.9, "3 eV": 8.3, "5 eV": 7.8}, "plasmonic_quality_−ε1/ε2_at_633_nm": 0.41, "colour_CIELAB": {"L*": 65, "a*": 12, "b*": 2, "C*": 13}, "sunlight_absorbed_by_an_opaque_piece_percent": 41, "daylight_through_a_10_nm_film_percent": 55, "absorption_of_a_small_sphere_in_water_um2_per_um3": {"400 to 700 nm": 26, "700 to 1350 nm": 9.9}, "mean_interband_ε2_from_800_to_2500_nm": 18}, "structure": {"cell": {"a": 6.666}, "sites": [["Sc", "8c", 0.25, 0.25, 0.25], ["Cu", "4a", 0, 0, 0], ["Ag", "4b", 0.5, 0.5, 0.5]], "relaxed_in": "r²SCAN", "starting_structure": "a calculated one from the Alexandria database"}, "ground_state": {"method": "r²SCAN", "program": "dft", "energy_above_hull_meV_per_atom": 25, "magnetic_order": "none"}, "notes_on_the_results": {"notes": ["The mean ε₁ first rises through zero at 2.21 eV, but with an ε₂ of 5.9 that is too damped to count as a plasmon. The lowest zero that is sharp, or has little loss, is the plasmon at 4.15 eV.", "Up to 8 eV, the mean ε₂ of the transitions between bands has local peaks of 10 at 3.7 eV and 9.4 at 6.1 eV. It is already over 1 at 0.3 eV, the lowest energy that is looked at, so no onset is given. It is over 1 at the plasmon, so no clear window, in which it would stay under 1, opens there.", "Between 0.5 and 5 eV, a small sphere of it in water absorbs with its most prominent peak at 4.07 eV, where its cross-section for each volume is 66 μm² per μm³ and ε is −0.96 + 5.4i. The sphere's plasmon needs ε₁ near −3.5 and a small ε₂.", "The remaining notes are on the crystal's structure and ground state.", "Another structure of this formula, one from Alexandria in space group P4/mmm, lies 24 meV per atom below the crystal."]}, "run_times": {"this_property": ["r²SCAN single point with independent-particle optics (4 atoms, 9×9×9 k-mesh, 64 bands, k·p interpolation between the k-points): 36 s on 4 vCPUs (Intel Xeon)."]}}